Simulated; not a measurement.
{"formula": "Mg8Pt2Cu", "space_group": "Immm", "property": "Bader charges", "method": {"name": "r²SCAN, with Bader's analysis of the density", "program": "our DFT code", "known_error": "In our tests on over 100 crystals, our DFT code's and VASP's mean charges of an element differed by 0.01 e in the median, and by about 0.3 e at most, in perchlorates, where our DFT code's match a calculation with all the electrons."}, "notes": ["Sites are numbered by element in the order of the structure's list, and are given only where an element's atoms differ by 0.05 e or more.", "A Bader charge is not an oxidation state: in a salt it's usually smaller, and in an alloy it also counts how the atoms share the space.", "Our own script averages the atoms' charges, and gives any maximum of the density on a bond between two like atoms of a non-metal or metalloid to those atoms.", "Electrons between the atoms, as in an electride, count as an atom's unless the density has a maximum there.", "The values leave out spin–orbit coupling."], "structure": {"cell": {"a": 4.384, "b": 7.42, "c": 12.343}, "sites": [["Mg", "4g", 0, 0.3148, 0], ["Mg", "4i", 0, 0, 0.1425], ["Mg", "8l", 0, 0.2168, 0.3399], ["Pt", "4j", 0.5, 0, 0.3057], ["Cu", "2b", 0, 0.5, 0.5]], "relaxed_in": "r²SCAN", "starting_structure": "a calculated one from the Alexandria database"}, "values": {"mean_charges_e": {"Mg": 1.45, "Pt": -4.17, "Cu": -3.3}, "charges_of_unlike_sites_e": {"Mg1": 1.36, "Mg2": 1.46, "Mg3": 1.5}, "mean_basin_volumes_Å3": {"Mg": 7.2, "Pt": 49.6, "Cu": 43.8}}, "ground_state": {"method": "r²SCAN", "program": "our DFT code", "energy_above_hull_meV_per_atom": 57, "magnetic_order": "none"}, "run_times": {"this_property": ["Our DFT code, r²SCAN single point with Bader charges (11 atoms, 480 k-points): 52 s on 4 vCPUs (Intel Xeon)."]}}